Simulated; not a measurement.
{"formula": "Gd3NbO4S3", "space_group": "Pna2_1", "property": "orbital make-up of the electronic states", "method": {"name": "r²SCAN, with Löwdin's projections of the states", "program": "our DFT code", "known_error": "In our tests on 61 crystals, our DFT code and VASP agreed within 0.05 eV on a centre and 1 point on a share nine times in ten, but another choice of orbitals often changes a share by 10 to 60% of itself, and typically moves a centre by 0.1 eV, or by 0.3 for an early metal's d and 0.7 for a metal's p."}, "notes": ["Our DFT code projects the states on free atoms' orbitals, made orthogonal by Löwdin's method, and our own script averages over energy, so counts and shares are approximate.", "A shell's centre is the mean energy of the middle 80% of its filled states, over all its element's atoms, and its marks are the means around their 10% and 90% points. Its count includes its share of the bonds, so a formally empty shell has one too.", "What a shell has below the lowest energy that is counted, as in the 2s bands of N, O and F, is left out, so its count can be short.", "r²SCAN puts Gd's filled 4f states about 3 eV too high, and its empty ones too low.", "Energies are from the valence-band top, and states are counted down to −12 eV. A shell may have gaps between its marks, so its centre is a mean and needn't be a level. Weight in a distant band can pull a mark far out, and the centre too.", "The shares of the highest filled and the lowest empty state are means over any states that are degenerate with them. Those within 0.3 eV can differ, since a flatter band nearby can outweigh that state.", "The rest of the states lies in shells that aren't named, such as most elements' outer s, or in no orbital, as between the atoms. Most metals' empty p shells aren't projected on, so their neighbours' counts and shares take in part of that weight.", "The d shell of Gd is wide enough to take in part of the neighbours' states, so its weight in the filled states can be too high.", "These states are calculated without spin–orbit coupling, which would split Gd 4f.", "The remaining notes are on the crystal's structure and ground state.", "The gap in r²SCAN is typically 20 to 30% too narrow, by our tests.", "r²SCAN can choose the wrong magnetic order, or give one to a crystal that really has none."], "caution": "The crystal's structure or ground state is in some doubt; see the notes after the results.", "values": {"filled_shells": {"Gd 5d": {"electrons_per_atom": 1.5, "centre_eV": -3.42, "lower_mark_eV": -9.3, "upper_mark_eV": -1.0}, "Gd 4f": {"electrons_per_atom": 7.1, "centre_eV": -3.67, "lower_mark_eV": -4.0, "upper_mark_eV": -3.1}, "Nb 4d": {"electrons_per_atom": 2.8, "centre_eV": -4.41, "lower_mark_eV": -5.9, "upper_mark_eV": -1.7}, "O 2p": {"electrons_per_atom": 4.8, "centre_eV": -3.5, "lower_mark_eV": -5.0, "upper_mark_eV": -1.4}, "S 3p": {"electrons_per_atom": 4.7, "centre_eV": -1.61, "lower_mark_eV": -3.6, "upper_mark_eV": -0.5}}, "shares_within_0.3_eV_of_the_valence_band_top_percent": {"S 3p": 77, "O 2p": 10, "Gd 5d": 6, "Nb 4d": 3, "Gd 4f": 2, "the rest": 2}, "shares_within_0.3_eV_of_the_conduction_band_bottom_percent": {"Nb 4d": 60, "O 2p": 13, "Gd 4f": 9, "Gd 5d": 9, "S 3p": 3, "the rest": 6}, "shares_of_the_highest_filled_state_percent": {"S 3p": 76, "O 2p": 15, "Gd 5d": 4, "Gd 4f": 2, "Nb 4d": 1, "the rest": 3}, "shares_of_the_lowest_empty_state_percent": {"Nb 4d": 64, "O 2p": 12, "Gd 4f": 8, "Gd 5d": 5, "S 3p": 2, "the rest": 8}}, "structure": {"cell": {"a": 6.651, "b": 14.26, "c": 7.595}, "sites": [["Gd", "4a", 0.2172, 0.1558, 0], ["Gd", "4a", 0.2237, 0.918, 0.2441], ["Gd", "4a", 0.2267, 0.1644, 0.4892], ["Nb", "4a", 0.1802, 0.9279, 0.756], ["O", "4a", 0.1161, 0.8684, 0.9723], ["O", "4a", 0.1225, 0.887, 0.523], ["O", "4a", 0.1344, 0.0721, 0.2536], ["O", "4a", 0.1426, 0.0621, 0.7382], ["S", "4a", 0.0017, 0.2729, 0.7515], ["S", "4a", 0.0253, 0.4938, 0.4692], ["S", "4a", 0.0481, 0.2972, 0.2364]], "relaxed_in": "r²SCAN", "starting_structure": "a measured one from the Crystallography Open Database"}, "ground_state": {"method": "r²SCAN", "program": "our DFT code", "energy_above_hull_meV_per_atom": 0, "magnetic_order": "antiferromagnetic", "kind_of_order_is_decided_in_this_method": false}, "notes_on_the_results": {"notes": ["The remaining notes are on the crystal's structure and ground state.", "The magnetic order is undecided, since the lowest states are too close to rank with confidence."]}, "run_times": {"this_property": ["Our DFT code, r²SCAN single point with density of states (44 atoms, 48 k-points, 288-point k-mesh for the density of states, spin-polarised): 16 min on 16 vCPUs (AMD EPYC)."]}}